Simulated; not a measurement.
{"formula": "NaUBr6", "space_group": "C2", "property": "electric field gradients and quadrupole couplings", "method": {"name": "r²SCAN+U (U = 1 eV on uranium)", "program": "dft", "known_error": "In our tests on 74 crystals, none a known magnet or with a U, 83 quadrupole couplings lay typically 10% from the measured ones, but small ones can be far off, and in four salts with nearly degenerate d orbitals Fe's Mössbauer splittings were mostly 1.6 to 3 times too large."}, "notes": ["The gradients are for atoms at rest. Vzz is the tensor's principal value of largest size. A coupling is the size of eQVzz/h, for the isotope's tabulated quadrupole moment Q (Stone, IAEA, INDC(NDS)-0833, 2021). A site's number counts its element's sites in the structure's order.", "Spin–orbit coupling is left out, which can move the gradients at and beside U. In our tests it moved some heavy elements' by next to nothing, and Bi's in Bi₂Se₃ by over half.", "The gradients are those of the magnetic state, whose order, uneven filling of the orbitals or slight distortion can give a site a gradient or an asymmetry that the structure's symmetry forbids. Where it makes a site's atoms differ, the largest is given. An NQR line leaves out the hyperfine field of that order, which would split it.", "The remaining notes are on the crystal's structure and ground state.", "The ground state's moments on uranium are the spins alone, without the orbital moments that spin–orbit coupling brings. The real moments on uranium, and their order, may be quite different, or they may vanish.", "In our tests on UO₂, CeO₂ and CeF₃, the gap in r²SCAN+U was about 1 to 3 eV too narrow (against the measured gaps in Chen and Kaltsoyannis, J. Phys. Chem. C 126, 11426, 2022; Lukens et al., Chemical Science, 2023; and Itoh et al., Journal of Luminescence, 2009).", "With spin–orbit coupling a gap in r²SCAN+U is usually too narrow, so it needn't be nearer the real one than the gap without.", "r²SCAN+U can choose the wrong magnetic order, or give one to a crystal that really has none."], "caution": "The crystal's structure or ground state is in some doubt; see the notes after the results.", "structure": {"cell": {"a": 7.067, "b": 12.261, "c": 7.153, "beta": 110.72}, "sites": [["Na", "2a", 0, 0, 0], ["U", "2b", 0, 0.1748, 0.5], ["Br", "4c", 0.2356, 0.3288, 0.7374], ["Br", "4c", 0.2367, 0.0186, 0.7364], ["Br", "4c", 0.2352, 0.1734, 0.2747]], "relaxed_in": "r²SCAN+U (U = 1 eV on uranium)", "starting_structure": "a calculated one, made by putting other elements into a structure from the Materials Project or the Crystallography Open Database and relaxing it with the learned potential PET-OMat"}, "values": {"sites": {"Na": {"Vzz_1e21_V_per_m2": -0.31, "asymmetry": 0.15, "isotope": "23Na", "quadrupole_coupling_size_MHz": 0.784, "highest_NQR_line_MHz": 0.393}, "U": {"Vzz_1e21_V_per_m2": null}, "Br1": {"Vzz_1e21_V_per_m2": 15.3, "asymmetry": 0.03, "Vzz_axis": "along its bonds to Na and U", "isotope": "79Br", "quadrupole_coupling_size_MHz": 115, "highest_NQR_line_MHz": 57.3}, "Br2": {"Vzz_1e21_V_per_m2": 12.3, "asymmetry": 0.46, "Vzz_axis": "towards a neighbouring U", "isotope": "79Br", "quadrupole_coupling_size_MHz": 91.9, "highest_NQR_line_MHz": 47.5}, "Br3": {"Vzz_1e21_V_per_m2": 12.3, "asymmetry": 0.43, "Vzz_axis": "towards a neighbouring U", "isotope": "79Br", "quadrupole_coupling_size_MHz": 91.9, "highest_NQR_line_MHz": 47.3}}}, "ground_state": {"method": "r²SCAN+U", "program": "dft", "energy_above_hull_meV_per_atom": 12, "magnetic_order": "antiferromagnetic"}, "notes_on_the_results": {"notes": ["In 10²¹ V/m², Vzz comes out as −1.51 (asymmetry 0.59) at U. That isn't given as a value, since the f shell may be partly filled, and this calculation can't be relied on for which of its orbitals are filled.", "By Löwdin's projections, Br1's p orbital along the axis of Vzz holds 1.66 electrons, and the two across it 1.81 each on average; Br2's p orbital along the axis of Vzz holds 1.66 electrons, and the two across it 1.81 each on average; Br3's p orbital along the axis of Vzz holds 1.65 electrons, and the two across it 1.80 each on average. These counts move charge from anions to cations, so they compare only between sites with like neighbours, and to about 0.03 electron. In our tests an imbalance of under 0.2 electron followed the gradient poorly.", "The remaining notes are on the crystal's structure and ground state.", "The crystal lies 12 meV per atom above another structure of this formula, one built by analogy with a form of BaUI₆, in space group C2/c.", "The spins lie 7.1 Å or more apart and hardly couple, so they would be paramagnetic at all but the lowest temperatures.", "The electrons with a U may settle in several states, and this is the lowest that a search found in this cell."]}, "run_times": {"this_property": ["r²SCAN+U single point with electric field gradients (16 atoms, 80 k-points, spin-polarised): 69 s on 16 vCPUs (Intel Xeon).", "r²SCAN+U single point (16 atoms, 80 k-points, spin-polarised): 87 s on 16 vCPUs (Intel Xeon).", "Together these used 42 vCPU-minutes."]}}